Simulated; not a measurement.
{"formula": "MgV4Ru5", "space_group": "P4/mmm", "property": "magnetic ordering temperature, exchange couplings and magnons", "method": {"name": "r²SCAN linear response, with a classical Monte Carlo", "program": "The DFT code and UppASD 6.0.2"}, "notes": ["The spins are turned slightly, with all the electrons free to relax, and the energy is mapped on E = −Σ J e·e over pairs of unit vectors, so a positive J favours parallel spins.", "The model leaves out anisotropy, which can hold a collinear order against a small gain.", "The Curie–Weiss temperature is much rougher than an ordering temperature, and can have the wrong sign where couplings compete.", "A coupling's neighbours are the number of such pairs that an atom of its first site has, on average.", "An element's sites are numbered as they come in the structure."], "caution": "Some of these results are doubtful; see the notes after them.", "values": {"curie_temperature_K": null, "mean_field_temperature_K": 170, "curie_weiss_temperature_K": 169, "model_keeps_the_order": false, "magnon_bandwidth_meV": null, "mean_spins_with_what_they_induce_μB": {"V1": 0.23, "V2": 0.51}, "chief_couplings": [{"pair": "V1–V1", "distance_Å": 2.99, "neighbours": 4, "J_meV": 3.1}, {"pair": "V1–V1", "distance_Å": 4.23, "neighbours": 4, "J_meV": 2.0}, {"pair": "V1–V1", "distance_Å": 6.13, "neighbours": 1, "J_meV": -0.35}, {"pair": "V2–V2", "distance_Å": 2.99, "neighbours": 4, "J_meV": 8.8}, {"pair": "V2–V2", "distance_Å": 3.02, "neighbours": 1, "J_meV": 7.0}, {"pair": "V2–V2", "distance_Å": 4.23, "neighbours": 4, "J_meV": -1.4}, {"pair": "V2–V2", "distance_Å": 4.26, "neighbours": 4, "J_meV": -1.4}, {"pair": "V1–V2", "distance_Å": 3.07, "neighbours": 1, "J_meV": 1.9}, {"pair": "V1–V2", "distance_Å": 5.23, "neighbours": 4, "J_meV": 1.0}]}, "structure": {"cell": {"a": 2.994, "c": 15.288}, "sites": [["Mg", "1a", 0, 0, 0], ["V", "2g", 0, 0, 0.2006], ["V", "2g", 0, 0, 0.4011], ["Ru", "1d", 0.5, 0.5, 0.5], ["Ru", "2h", 0.5, 0.5, 0.1159], ["Ru", "2h", 0.5, 0.5, 0.3067]], "relaxed_in": "r²SCAN", "starting_structure": "a calculated one from the Alexandria database"}, "ground_state": {"method": "r²SCAN", "program": "dft", "energy_above_hull_meV_per_atom": 7, "magnetic_order": "ferromagnetic", "kind_of_order_is_decided_in_this_method": false}, "notes_on_the_results": {"notes": ["In this calculation it is a metal. The moment on Ru2 (0.11 μB) counts as induced, and not as a spin. Induced moments are by Hirshfeld's partitioning.", "All of one atom's couplings add up to: V1 +30.1, V2 +48.5 meV. The model fades them out between 12 and 24 Å, and each sum is of the faded ones, though the chief couplings are given whole. Couplings that aren't listed change these sums markedly.", "Cooled in UppASD, the model ends in another collinear order, 0.18 meV per spin below this order. That gain is 0.9% of the cooled state's energy. In that state the V1–V1 pairs at 6.13 Å that are parallel in this order have a mean cosine of −1.00, and the V1–V1 pairs at 7.45 Å that are parallel in this order have a mean cosine of −1.00.", "In a classical Monte Carlo (UppASD) the cooled state orders at 123 K, against 170 K in mean field. Since that state isn't the collinear order that was calculated, only the mean-field figure, which is nearly the same for both, is given as a value. Moments this small change their size as they turn, which the model leaves out, so the temperatures may be wrong by a factor of two or more.", "The response is on a k-mesh of 648 points, with a smearing of 0.1 eV.", "A metal's distant couplings converge slowly. In our test on 142 metals of up to 16 atoms, by the force theorem, a k-mesh 1.5 times as fine, with the couplings faded out by 36 Å, changed the mean-field temperature by a median 1%. It changed those stiffnesses and magnon speeds that we would give as values by a median 3%, and one in ten by over 14%, and it reversed the order's stability against small turns in 9 of the metals.", "The remaining notes are on the crystal's structure and ground state.", "The magnetic order is undecided, since the lowest states are too close to rank with confidence. DFT often gives a metal weak moments that the real one lacks, so this one's may not be real."]}, "run_times": {"this_property": ["r²SCAN single point (10 atoms, 100 k-points, spin-polarised, light settings): 9 s on 4 vCPUs (AMD EPYC).", "r²SCAN single point with exchange couplings (10 atoms, 648 k-points, spin-polarised): 14 min on 8 vCPUs (Intel Xeon).", "UppASD, classical Heisenberg Monte Carlo temperature scan with the model's ground state (4 spins and 3,378 couplings per cell, supercells of some thousands of spins): 17 min on 4 vCPUs (Intel Xeon).", "Together these used 3.1 vCPU-hours."]}}